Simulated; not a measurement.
{"formula": "LaMgGa", "space_group": "P-62m", "property": "plasma frequency and Fermi velocity", "method": {"name": "r²SCAN", "program": "The DFT code and BoltzTraP2 26.3.1", "known_error": "In our tests on 28 metals, its plasma frequencies missed the measured ones by 13% in the median and were mostly too high, most of all in the magnets Fe and FeSn, at 1.7 and 2.6 times the measured."}, "notes": ["BoltzTraP2 interpolated the bands from 209 irreducible k-points. The sums over the Fermi surface are at 300 K, without spin–orbit coupling. The plasma frequency is Drude's, unscreened. All electrons are taken to have one mean free path λ, which isn't calculated. Correlations that make electrons heavier are left out."], "caution": "Some of these results are doubtful; see the notes after them.", "structure": {"cell": {"a": 7.584, "c": 4.628}, "sites": [["La", "3f", 0.4236, 0, 0], ["Mg", "3g", 0.7591, 0, 0.5], ["Ga", "1a", 0, 0, 0], ["Ga", "2d", "1/3", "2/3", 0.5]], "relaxed_in": "r²SCAN", "starting_structure": "a measured one from the Crystallography Open Database"}, "values": {"plasma_frequency_eV": 1.07, "rms_fermi_velocity_1e5_m_per_s": 2.92, "resistivity_times_mean_free_path_1e-16_ohm_m2": 135, "lowest_plasma_frequency_eV": 0.9, "highest_plasma_frequency_eV": 1.34, "resistivity_times_mean_free_path_along_best_axis_1e-16_ohm_m2": 88.2, "resistivity_times_mean_free_path_along_worst_axis_1e-16_ohm_m2": 182}, "ground_state": {"method": "r²SCAN", "program": "dft", "energy_above_hull_meV_per_atom": 0, "magnetic_order": "none"}, "notes_on_the_results": {"notes": ["The plasma frequency is 0.90 eV in the ab plane and 1.34 along c, with a root mean square of 1.07.", "The resistivity times λ is 182 × 10⁻¹⁶ Ω m² in the ab plane and 88.2 along c, with a harmonic mean of 135.", "In this method it has few carriers, whose number rests on a slight overlap of the bands, so these figures are only rough."]}, "run_times": {"this_property": ["r²SCAN single point with band energies (9 atoms, 243 k-points, bands at 42 k-points): 42 s on 4 vCPUs (Intel Xeon).", "r²SCAN single point with band energies, 4 runs (9 atoms, 243 k-points): from 8 s (bands at 96 k-points) to 37 s (bands at 320 k-points) on 16 vCPUs, summing to 1.8 min.", "BoltzTraP2, band interpolation and Boltzmann transport, 3 runs (9 atoms, 6 bands): from 2 s (42 irreducible k-points) to 3 s (209 irreducible k-points) on 4 vCPUs (Intel Xeon), summing to 7 s.", "Together these used 33 vCPU-minutes."]}}